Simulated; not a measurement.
{"material": "amorphous SiO₂/largely crystalline HfO₂ with an oxide layer of 50% Be and 50% Tm", "family": "dipole layers between amorphous silica and largely crystalline hafnia", "design": {"dopant": "Be", "codopant": "Tm", "share": 50}, "added_cations_1e14_per_cm2": {"Be": 3.63, "Tm": 3.63}, "method": "Learned potentials made this structure. NEP89 quenched the two films, and PET-MAD relaxed them, and then, with every mass set to 25 u, melted the middle of the stack at 5000 K, held it at 3200 K for 4.5 ps, cooled it to 1400 K in 9 ps and then to 100 K, and relaxed it. r²SCAN in our DFT code at 500 eV (PAW, Γ point, dipole correction) then relaxed it for up to 12 steps, towards 0.12 eV/Å. Atoms tagged 0 stayed where the potentials put them, and those tagged 2 moved as one body. The undoped stacks' and crystalline oxides' values were calculated beforehand in our DFT code, with the same PAW files. A threshold shift is the vacuum step of a blank, which is the same stack with a layer of HfO₂, less this stack's. The learned potential is poor for open 4f shells, so it melted Lu in place of Tm, and only the DFT relaxation tells the two apart. There Tm is trivalent, with its 4f electrons held in the core, so their levels are left out of the gap.", "check_against_measurements": "This method missed its check: for six elements, differences between mean shifts were 0.32 V off, where 0.25 was allowed and predicting no change gives 0.44. That supports a large change's direction, and not its size. The other quantities are unchecked. No measured shift was compared for Be. No measured shift was compared for Tm.", "limits": "There is no silicon channel, gate metal or fixed charge, and the layer was put at the interface by hand. The potentials have no explicit long-range electrostatics. PET-MAD's energies favour large dipoles more than r²SCAN's do, so it probably exaggerates differences between layers. The slab's free faces can set its gap. The melt's height is fixed by an assumed volume for each oxide, which the added thickness mostly repeats.", "note": "This is one small glass. Its step scatters from glass to glass by 0.6 to 1.2 V, depending on the layer, so only the mean of many is a prediction. A state's shares are as our DFT code divides it among the atoms, and another division would give other shares.", "caution": "Some of these results are doubtful; see the notes after them.", "zero_of_the_shifts": "The blank only adds HfO₂ to HfO₂, which should shift nothing, yet its vacuum step lies 0.26 ± 0.05 V from that of the stack with no layer, for an unknown cause. So the zero of these shifts is unsure by about that much, and those from the blank were mostly more negative than the measured ones. This layer's mean shift is negative from the blank and positive from the stack with no layer, so the calculation doesn't show which way it moves a threshold.", "threshold_shift_of_all_cells_V": {"mean": -0.06, "standard_error": 0.083, "cells": 127, "mean_from_the_stack_with_no_layer": 0.203}, "r2SCAN": {"vacuum_step_hafnia_less_silica_eV": -1.448, "slab_gap_eV": 4.371, "highest_filled_state_shares": {"Si": 0.03, "O": 0.93, "Hf": 0.01, "Tm": 0.02, "Be": 0.01}, "lowest_empty_state_shares": {"Si": 0.0, "O": 0.39, "Hf": 0.61, "Tm": 0.0, "Be": 0.0}, "threshold_shift_V": -0.573, "largest_force_left_eV_per_angstrom": 2.066, "dopants": {"Be": {"effective_coordination_number": 2.87, "oxygen_bond_angstrom": 1.537, "share_of_its_oxygens_on_Si": 0.7, "share_of_its_oxygens_on_Hf": 0.2}, "Tm": {"effective_coordination_number": 5.35, "oxygen_bond_angstrom": 2.216, "share_of_its_oxygens_on_Si": 0.35, "share_of_its_oxygens_on_Hf": 0.65}}, "Si_O_Si_bridges": 40, "oxygens_on_one_Si": 16, "O_O_bonds": 0}, "structure_from_the_learned_potentials": {"cell_angstrom": [10.5, 10.5, 28.0], "elements": "Si O O Si O O Si O O O O O O O O O O O Si Si O Si O O O O Si Si O O Si O O Si Si O Si O Si Si O O O O Si Si O O O O O O O Si Si O O O Si Si Si O O Si O O O Si O O O Si O Hf Hf O Hf O O O Hf O O Hf O O O O O O Hf Hf Hf O O O O Hf O Hf Hf O O Hf Hf O O Hf O Hf Hf O Hf O Hf O Hf O O O O O Hf O O Hf O O O Hf O O O O O O O O O O O Hf O Hf O O O Tm O Tm O Be Be O O Be Tm O O Tm Be O", "tags": "110110010111001001101111011001000100010100000111100100100011011010001010111222122112212221121211222211121221122221121111221122121121211221221112111111111111111111", "positions_angstrom": [[3.573, 8.849, 13.205], [3.661, 6.869, 9.574], [6.627, 9.704, 5.296], [7.324, 3.668, 11.703], [6.004, 4.306, 12.39], [6.718, 4.893, 7.49], [4.509, 2.993, 8.203], [5.886, 2.9, 9.0], [7.6, 8.615, 7.588], [6.902, 2.054, 11.518], [3.444, 4.829, 12.381], [7.307, 10.473, 9.714], [5.556, 5.339, 5.152], [1.045, 4.351, 5.813], [4.037, 9.635, 9.686], [8.348, 3.036, 8.153], [1.243, 9.675, 5.427], [7.501, 4.378, 10.234], [10.472, 6.003, 10.72], [0.204, 8.68, 6.203], [4.056, 8.199, 11.782], [7.44, 0.508, 11.278], [3.698, 0.002, 13.253], [0.556, 7.266, 9.857], [4.457, 6.346, 7.272], [9.01, 0.446, 11.811], [1.905, 4.405, 12.202], [7.862, 9.688, 6.372], [9.864, 2.401, 6.116], [10.381, 4.717, 9.766], [4.021, 10.445, 8.312], [7.293, 3.114, 5.705], [2.915, 6.08, 5.179], [0.552, 3.249, 9.744], [3.371, 5.82, 8.335], [4.822, 3.277, 6.623], [7.117, 3.914, 8.733], [8.762, 8.404, 9.892], [1.555, 5.878, 6.069], [4.458, 8.146, 10.226], [3.652, 4.265, 8.752], [3.831, 10.454, 5.192], [1.917, 5.953, 7.65], [3.85, 1.557, 8.402], [6.113, 4.17, 6.151], [8.684, 7.777, 14.333], [6.082, 8.064, 9.83], [9.066, 6.309, 11.353], [4.554, 8.17, 14.312], [1.891, 1.73, 6.045], [5.171, 9.845, 7.331], [1.725, 3.358, 10.957], [8.015, 0.734, 6.861], [0.844, 2.901, 6.549], [4.674, 4.311, 13.308], [9.223, 9.119, 5.695], [2.683, 10.059, 7.477], [0.941, 3.118, 8.163], [10.45, 8.676, 9.388], [7.328, 8.909, 9.192], [2.395, 0.167, 5.99], [1.045, 5.731, 11.92], [6.494, 10.153, 12.213], [8.362, 2.306, 6.682], [0.392, 9.934, 10.216], [4.749, 7.971, 5.273], [0.517, 7.113, 5.811], [4.431, 6.442, 5.658], [4.285, 2.755, 13.709], [0.293, 8.938, 7.81], [10.154, 2.037, 10.188], [5.069, 9.499, 5.732], [10.16, 7.471, 19.104], [6.318, 2.309, 18.673], [9.176, 3.525, 17.456], [3.723, 9.102, 21.028], [4.841, 7.354, 21.317], [6.206, 0.351, 22.789], [4.936, 5.625, 17.097], [3.722, 5.608, 21.029], [4.838, 0.353, 21.314], [10.05, 6.855, 14.624], [9.159, 9.108, 15.214], [7.504, 9.097, 22.418], [3.723, 2.105, 21.027], [7.477, 4.117, 18.482], [8.974, 5.6, 21.029], [6.25, 2.097, 20.831], [8.648, 0.347, 22.84], [5.032, 2.391, 17.208], [0.914, 9.37, 14.942], [2.256, 9.101, 22.422], [6.109, 5.627, 18.752], [3.399, 3.855, 22.841], [7.438, 7.012, 18.146], [4.987, 3.896, 19.202], [8.648, 3.846, 22.838], [4.838, 3.856, 21.315], [8.653, 7.349, 22.846], [7.501, 2.096, 22.415], [1.363, 9.068, 18.764], [2.413, 10.399, 15.605], [2.043, 8.439, 13.626], [2.253, 2.103, 22.417], [1.129, 5.587, 18.566], [0.957, 3.854, 22.791], [8.975, 9.097, 21.028], [0.417, 5.122, 15.165], [1.369, 3.855, 13.702], [10.092, 7.349, 21.32], [10.088, 3.848, 21.315], [1.004, 9.092, 20.838], [7.503, 5.598, 22.418], [0.087, 2.145, 17.153], [9.177, 7.739, 17.368], [3.405, 7.356, 22.848], [1.232, 1.853, 18.685], [1.932, 5.188, 16.501], [0.054, 0.275, 19.247], [9.994, 5.634, 17.144], [6.252, 9.095, 20.834], [6.211, 7.349, 22.791], [3.627, 3.922, 17.178], [9.379, 3.849, 15.338], [6.207, 3.852, 22.789], [2.253, 5.604, 22.421], [5.525, 0.313, 18.89], [1.0, 2.097, 20.833], [5.134, 7.351, 19.302], [5.447, 7.012, 15.572], [6.251, 5.599, 20.833], [5.224, 8.67, 16.95], [1.001, 5.597, 20.835], [0.404, 0.515, 13.874], [2.318, 3.814, 18.681], [3.399, 0.355, 22.839], [8.972, 2.096, 21.025], [7.458, 7.173, 15.247], [0.962, 7.348, 22.796], [0.957, 0.353, 22.79], [7.901, 1.882, 17.484], [6.293, 8.878, 18.61], [2.774, 2.438, 16.188], [10.089, 0.348, 21.316], [10.273, 3.857, 19.156], [5.942, 0.43, 15.457], [8.075, 9.41, 17.727], [2.318, 1.703, 14.287], [2.203, 7.239, 18.728], [5.57, 0.986, 13.482], [2.532, 0.244, 18.421], [8.606, 7.687, 11.477], [9.463, 0.781, 13.297], [4.906, 5.297, 14.565], [8.461, 1.52, 14.244], [10.141, 0.646, 10.682], [7.939, 0.355, 16.014], [8.534, 3.73, 12.747], [8.386, 8.223, 12.859], [4.189, 0.362, 16.83], [8.752, 3.055, 14.085], [0.517, 8.744, 16.942]]}, "structure_after_r2SCAN": {"cell_angstrom": [10.5, 10.5, 28.0], "elements": "Si O O Si O O Si O O O O O O O O O O O Si Si O Si O O O O Si Si O O Si O O Si Si O Si O Si Si O O O O Si Si O O O O O O O Si Si O O O Si Si Si O O Si O O O Si O O O Si O Hf Hf O Hf O O O Hf O O Hf O O O O O O Hf Hf Hf O O O O Hf O Hf Hf O O Hf Hf O O Hf O Hf Hf O Hf O Hf O Hf O O O O O Hf O O Hf O O O Hf O O O O O O O O O O O Hf O Hf O O O Tm O Tm O Be Be O O Be Tm O O Tm Be O", "tags": "110110010111001001101111011001000100010100000111100100100011011010001010111222122112212221121211222211121221122221121111221122121121211221221112111111111111111111", "positions_angstrom": [[3.619, 9.039, 13.035], [3.655, 6.868, 9.572], [6.627, 9.704, 5.296], [7.477, 3.573, 11.558], [6.075, 3.627, 12.501], [6.718, 4.893, 7.49], [4.509, 2.993, 8.203], [5.888, 2.899, 8.996], [7.6, 8.615, 7.588], [7.292, 2.013, 11.112], [3.628, 4.653, 12.097], [7.407, 10.35, 9.654], [5.556, 5.339, 5.152], [1.045, 4.351, 5.813], [4.072, 9.626, 9.669], [8.348, 3.036, 8.153], [1.243, 9.675, 5.427], [7.404, 4.526, 10.211], [10.582, 5.887, 10.687], [0.204, 8.68, 6.203], [4.223, 8.235, 11.743], [7.572, 0.416, 11.18], [3.707, 0.205, 13.038], [0.578, 7.079, 9.706], [4.457, 6.346, 7.272], [9.098, 0.206, 11.764], [2.056, 4.294, 12.053], [7.862, 9.688, 6.372], [9.864, 2.401, 6.116], [10.337, 4.531, 9.87], [4.021, 10.445, 8.312], [7.293, 3.114, 5.705], [2.915, 6.08, 5.179], [0.58, 3.101, 9.74], [3.371, 5.82, 8.335], [4.822, 3.277, 6.623], [7.117, 3.914, 8.733], [8.787, 8.218, 9.824], [1.555, 5.878, 6.069], [4.502, 8.132, 10.178], [3.652, 4.265, 8.752], [3.831, 10.454, 5.192], [1.917, 5.953, 7.65], [3.85, 1.557, 8.402], [6.113, 4.17, 6.151], [8.646, 7.893, 14.016], [6.11, 7.982, 9.777], [9.284, 6.269, 11.462], [4.511, 8.421, 14.248], [1.891, 1.73, 6.045], [5.171, 9.845, 7.331], [1.817, 3.225, 10.857], [8.015, 0.734, 6.861], [0.844, 2.901, 6.549], [4.739, 4.31, 13.239], [9.223, 9.119, 5.695], [2.683, 10.059, 7.477], [0.941, 3.118, 8.163], [10.488, 8.524, 9.36], [7.368, 8.809, 9.17], [2.395, 0.167, 5.99], [1.254, 5.66, 11.797], [6.464, 10.316, 12.144], [8.362, 2.306, 6.682], [0.476, 9.689, 10.286], [4.749, 7.971, 5.273], [0.517, 7.113, 5.811], [4.431, 6.442, 5.658], [4.168, 2.993, 14.064], [0.293, 8.938, 7.81], [10.283, 1.806, 10.132], [5.069, 9.499, 5.732], [10.219, 7.405, 18.771], [6.379, 2.316, 18.291], [9.238, 3.507, 17.091], [3.806, 9.089, 20.643], [4.924, 7.341, 20.932], [6.289, 0.338, 22.404], [4.998, 5.633, 16.679], [3.805, 5.595, 20.643], [4.922, 0.34, 20.929], [10.081, 7.074, 14.339], [9.16, 9.384, 14.5], [7.587, 9.084, 22.032], [3.806, 2.092, 20.641], [7.497, 4.137, 18.021], [9.057, 5.587, 20.643], [6.333, 2.084, 20.445], [8.731, 0.334, 22.454], [5.091, 2.396, 16.844], [0.897, 9.348, 14.615], [2.339, 9.088, 22.036], [6.136, 5.631, 18.371], [3.482, 3.842, 22.455], [7.504, 7.013, 17.918], [5.03, 3.905, 18.822], [8.731, 3.832, 22.453], [4.921, 3.843, 20.929], [8.736, 7.336, 22.46], [7.584, 2.083, 22.03], [1.365, 9.108, 18.372], [2.412, 10.304, 15.384], [2.074, 8.538, 13.274], [2.336, 2.09, 22.031], [1.196, 5.62, 18.219], [1.04, 3.84, 22.405], [9.058, 9.084, 20.643], [0.46, 5.241, 14.821], [1.478, 3.831, 13.545], [10.175, 7.336, 20.935], [10.171, 3.835, 20.93], [1.087, 9.079, 20.452], [7.586, 5.585, 22.032], [0.096, 2.104, 16.748], [9.199, 7.639, 17.051], [3.488, 7.342, 22.462], [1.352, 1.886, 18.216], [1.989, 5.13, 16.098], [0.128, 0.286, 18.839], [10.079, 5.662, 16.762], [6.335, 9.082, 20.448], [6.294, 7.336, 22.406], [3.671, 3.901, 16.87], [9.47, 3.926, 15.022], [6.29, 3.839, 22.404], [2.336, 5.591, 22.035], [5.6, 0.32, 18.549], [1.083, 2.084, 20.447], [5.184, 7.346, 18.923], [5.514, 7.162, 15.301], [6.334, 5.586, 20.447], [5.296, 8.739, 16.702], [1.084, 5.584, 20.45], [0.475, 0.561, 13.697], [2.39, 3.896, 18.394], [3.482, 0.342, 22.454], [9.056, 2.083, 20.64], [7.588, 7.356, 15.161], [1.045, 7.335, 22.41], [1.04, 0.34, 22.405], [7.973, 1.857, 17.176], [6.412, 8.877, 18.314], [2.674, 2.216, 16.342], [10.172, 0.334, 20.93], [10.33, 3.842, 18.763], [5.936, 0.507, 15.136], [8.137, 9.37, 17.33], [2.252, 1.711, 14.269], [2.242, 7.269, 18.262], [5.579, 1.312, 13.266], [2.609, 0.173, 18.135], [8.532, 7.503, 11.33], [9.48, 0.632, 13.235], [5.155, 5.624, 14.056], [8.493, 1.588, 14.012], [10.271, 0.442, 10.711], [7.918, 0.339, 15.702], [8.72, 3.779, 12.513], [7.819, 7.965, 12.614], [4.251, 0.3, 16.571], [8.904, 3.067, 13.826], [0.401, 8.764, 16.577]]}, "notes_on_the_results": {"known_limit": "Where our DFT code holds a lanthanide's 4f shell in the core, it uses pslibrary's PAW files with an added f projector. That projector was set by agreement with VASP, so a repeat in VASP isn't wholly independent. "}, "run_times": ["melt and quench of 2 cells with the learned potential PET-MAD, 64 runs (162 atoms): 2,083 to 5,245 s each on 4 vCPUs (AMD EPYC, Intel Xeon).", "r²SCAN relaxation in our DFT code, 128 runs (162 atoms): 116 to 1,040 s each on 16 vCPUs (AMD EPYC, Intel Xeon).", "HSE06 single point in our DFT code, 4 runs (162 atoms): 441 to 1,067 s each on 16 vCPUs (AMD EPYC, Intel Xeon)."]}